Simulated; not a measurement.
{"formula": "La6AuSi2", "space_group": "Immm", "property": "Bader charges", "method": {"name": "r²SCAN, with Bader's analysis of the density", "program": "our DFT code", "known_error": "In our tests on over 100 crystals, our DFT code's and VASP's mean charges of an element differed by 0.01 e in the median, and by about 0.3 e at most, in perchlorates, where our DFT code's match a calculation with all the electrons."}, "notes": ["Sites are numbered by element in the order of the structure's list, and are given only where an element's atoms differ by 0.05 e or more.", "A Bader charge is not an oxidation state: in a salt it's usually smaller, and in an alloy it also counts how the atoms share the space.", "Our own script averages the atoms' charges, and gives any maximum of the density on a bond between two like atoms of a non-metal or metalloid to those atoms.", "Electrons between the atoms, as in an electride, count as an atom's unless the density has a maximum there.", "The values leave out spin–orbit coupling."], "caution": "The crystal's structure or ground state is in some doubt; see the notes after the results.", "values": {"mean_charges_e": {"La": 0.88, "Au": -2.15, "Si": -1.55}, "charges_of_unlike_sites_e": {"La1": 0.81, "La2": 0.94, "La3": 0.87, "Au1": -2.04, "Au2": -2.25}, "mean_basin_volumes_Å3": {"La": 29.2, "Au": 39.6, "Si": 28.4}}, "structure": {"cell": {"a": 10.158, "b": 10.264, "c": 10.428}, "sites": [["La", "8l", 0, 0.1963, 0.2536], ["La", "8m", 0.2934, 0, 0.3273], ["La", "8n", 0.262, 0.1714, 0], ["Au", "2a", 0, 0, 0], ["Au", "2c", 0.5, 0.5, 0], ["Si", "4g", 0, 0.37, 0], ["Si", "4j", 0.5, 0, 0.1141]], "relaxed_in": "r²SCAN", "starting_structure": "a calculated one from the Alexandria database"}, "ground_state": {"method": "r²SCAN", "program": "our DFT code", "energy_above_hull_meV_per_atom": 52, "magnetic_order": "ferromagnetic"}, "notes_on_the_results": {"notes": ["The remaining notes are on the crystal's structure and ground state.", "DFT often gives a metal weak moments that the real one lacks, so this one's may not be real."]}, "run_times": {"this_property": ["Our DFT code, r²SCAN single point with Bader charges (18 atoms, 192 k-points, spin-polarised): 74 s on 16 vCPUs (AMD EPYC)."]}}